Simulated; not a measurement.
{"formula": "CaBi(BO3)2", "space_group": "R-3", "property": "Bader charges", "method": {"name": "r²SCAN, with Bader's analysis of the density", "program": "our DFT code", "known_error": "In our tests on over 100 crystals, our DFT code's and VASP's mean charges of an element differed by 0.01 e in the median, and by about 0.3 e at most, in perchlorates, where our DFT code's match a calculation with all the electrons."}, "notes": ["A Bader charge is not an oxidation state: in a salt it's usually smaller, and in an alloy it also counts how the atoms share the space.", "Our own script averages the atoms' charges, and gives any maximum of the density on a bond between two like atoms of a non-metal or metalloid to those atoms.", "The values leave out spin–orbit coupling.", "The remaining notes are on the crystal's structure and ground state.", "r²SCAN can choose the wrong magnetic order, or give one to a crystal that really has none."], "caution": "The crystal's structure or ground state is in some doubt; see the notes after the results.", "values": {"mean_charges_e": {"Ca": 1.66, "Bi": 2.28, "B": 2.41, "O": -1.46}, "mean_basin_volumes_Å3": {"Ca": 11.9, "Bi": 15.4, "B": 1.6, "O": 15.2}}, "structure": {"cell": {"a": 5.021, "c": 16.737}, "sites": [["Ca", "3a", 0, 0, 0], ["Bi", "3b", 0, 0, 0.5], ["B", "6c", 0, 0, 0.2445], ["O", "18f", 0.0023, 0.2752, 0.246]], "relaxed_in": "r²SCAN", "starting_structure": "a calculated one from the Alexandria database"}, "ground_state": {"method": "r²SCAN", "program": "our DFT code", "energy_above_hull_meV_per_atom": 45, "magnetic_order": "ferromagnetic", "kind_of_order_is_decided_in_this_method": false}, "notes_on_the_results": {"notes": ["The remaining notes are on the crystal's structure and ground state.", "The magnetic order is undecided, since no order with opposed spins was tried.", "In r²SCAN, a gap as narrow as this crystal's is often half the real one, or less.", "By the formula's charges, its Bi has a partly filled s shell, so in the real crystal those ions may split into two valences, and have no moments. In our tests the lowest forms of BaBiO₃, SrBiO₃ and BiO₂ had two Bi sites and no moments."]}, "run_times": {"this_property": ["Our DFT code, r²SCAN single point with Bader charges (10 atoms, 320 k-points, spin-polarised): 29 s on 4 vCPUs (AMD EPYC)."]}}